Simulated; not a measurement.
{"property": "core-level binding energies and their shifts (XPS)", "surface": "bare Co(0001)", "species": "SnCl4 (tin tetrachloride), after a reaction on the surface. It is split into Sn (bonded to the surface's Co) and 4 × Cl (bonded to the surface's Co). Within the adsorbate 4 Sn–Cl bonds opened.", "structure_from": "r²SCAN+rVV10 in our DFT code relaxed it, after a search with a learned potential. That search was for the whole adsorbate and met this product on the way, so other products may lie lower, and the barrier to it wasn't calculated. In that functional it lies at -5.74 eV from the clean slab and the free adsorbate.", "series": ["Core levels of the products of the adsorption of the compounds MCl4 on bare Co(0001), changing the central atom M", "Core levels of the products of the adsorption of SnCl4 on the close-packed faces of bare metals, changing the metal", "Core levels of the products of the adsorption of SnCl4 on the metals, nitrides and oxides that meet in selective deposition, changing the surface"], "slab": "The slab was cut from the bulk crystal, with 4 atomic layers. The lowest 2 are held at the bulk's places. Here its cell has 64 Co, Sn and 4 Cl in all, on 0.84 nm², which makes 1.19 of the added species per nm².", "definition": "A binding energy is the energy that takes one electron out of that atom's core shell, with the other electrons relaxed and the nuclei held, as in the main line of an X-ray photoelectron spectrum (XPS). It counts from the Fermi level. For a shift from a gas, the clean face's work function is added. A shift is this line less the other, so that a positive one is a higher binding energy. Its initial-state part is the change in the depth of the shell's Kohn–Sham level without a hole, and its final-state part is the rest, which is negative where the hole is better screened. Satellites, multiplets and vibrations are left out.", "method": "Plane-wave PAW DFT in VASP 6.6.1, in r²SCAN, RPBE and PBEsol, all on that one structure, with a cutoff of 450 eV, real-space projectors, Gaussian smearing of 0.15 eV, a shifted 3×3 mesh, and the Coulomb kernel cut off across the vacuum. The PAW files are Co, Sn_d and Cl_GW. Each energy is the difference of two self-consistent total energies, with and without the hole (ΔSCF). The hole is spherical and has no spin, and the rest of the core is frozen. The runs are spin-polarised, with a free moment. The electron goes to the Fermi level. Our own classical correction, for a charge and its mirror image with the calculated dipole, takes out the repulsion of the hole's periodic images. Charges are Bader's, from critic2, and count the hole's own. They're only a rough guide to a shift, since a hole makes its atom's basin swell, and the border between two atoms of one element moves easily. So a species' gain of Bader electrons overstates what the hole draws from the slab, most of all where its atom is bonded to the surface. A bond here is a distance within about 0.4 Å of the sum of two covalent radii.", "scale": "The calculation gives only differences, so each functional is made to match one measured line of each element, which no shift depends on: Sn 3d5/2 at 484.9 eV from the Fermi level in white tin (as given by the X-Ray Data Booklet); Cl 2p3/2 at 207.39 eV in HCl gas (as given by Beach, 1985); Co 2p3/2 at 778.06 eV from the Fermi level in CoTe₂ (as given by Shelke et al., 2025).", "known_errors": "Our lab check was on faces of metals, clean and with atoms or small molecules. r²SCAN missed 19 measured shifts of the substrate's own top atoms by 0.07 eV on average, or 20% of their mean size (RPBE by 0.06 eV and PBEsol by 0.06 eV), and by 0.1 at most, and had the right sign in 15 of the 15 of 0.2 eV or more. It missed 34 binding energies by 0.20 eV on average, or 0.05% (RPBE by 0.26 eV and PBEsol by 0.27 eV), and by 0.7 at most. In a change of those from one species or surface to another it missed by 0.29 eV, or 23% of the changes' mean size. That met our own marks. It had no case like this one, with such a species on this sort of substrate, so these values' errors may be larger. The scale of Sn and Co is set in a metallic crystal, and carries over to other materials less well. On such scales r²SCAN's binding energies of gases were off from measurements by -0.1 to +0.1 eV for Sn, -1.2 to -0.3 eV for Ti, -1.1 to -0.3 eV for Cr, +0.3 to +0.4 eV for Fe and +0.2 to +0.9 eV for Co (at most 0.3%), and no other element was tested. A distance between such a line and another element's has that error too, and shifts between like compounds should be surer. On the molecules by which we chose the PAW files, r²SCAN's shifts differed on average from those of all-electron PySCF, whose whole core relaxes, by 0.03 eV for Sn (1%; 5 molecules; 0.17 eV in the final-state part alone), 0.09 eV for Cl (3%; 7 molecules; 0.03 eV in the final-state part alone) and 0.04 eV for Co (5%; 2 molecules; 0.17 eV in the final-state part alone). In tests on Al, Cu or Ru, a line moved by 0.02 eV on average and 0.07 at most with the holes twice as far apart, at the same coverage (6 holes, in PBEsol); by 0.01 eV on average and 0.02 at most with a finer k-mesh (6 holes, in PBEsol); by 0.04 eV on average and 0.14 at most with a cutoff of 600 eV and exact projectors (6 holes, in r²SCAN). At the top of a tall species the holes' distance moved one by 0.11 eV. No thicker slab of a metal was tested. No shift of a surface species from a free molecule was checked against measurements, and such a one also has the error of the face's vacuum level. The lines are for this coverage, and include the field of the species in the other cells. In three PBEsol tests outside metals, a quarter of the coverage moved a line by 0.14 to 0.37 eV, or 14 to 27% of the species' change to the vacuum level. A line also depends on its structure: bonds 0.02 Å shorter moved one molecule's Hf 4f by 0.22 eV.", "substrate": {"about": "Its own lines are of a hole in a supercell of 36 atoms of the bulk crystal, at the slab's calculated lattice. The scales' crystals have lattices of their own, so even a pure metal's line can differ a little from the one that sets its scale.", "binding_energy_eV": {"Co 2p3/2": {"r²SCAN": 778.42, "RPBE": 778.29, "PBEsol": 778.35}}, "clean_face's_work_function_eV": {"r²SCAN": 5.01, "RPBE": 4.78, "PBEsol": 5.1}, "work_function_with_the_species_in_r²SCAN_eV": 4.84}, "lines": [{"line": "Sn 3d5/2", "atom": "Sn1", "which_is": "Sn, bonded to 3 Co of the surface", "atoms_like_it_with_itself": 1, "bond_lengths_ang": {"surface Co": [2.53, 2.58, 2.78]}, "height_over_the_clean_face's_outermost_heavy_atom_ang": 2.2, "binding_energy_eV": {"r²SCAN": 484.7, "RPBE": 484.75, "PBEsol": 484.75}, "shifts": [{"from": "free SnCl4's Sn bonded to 4 Cl", "eV": {"r²SCAN": -5.28, "RPBE": -5.14, "PBEsol": -4.86}, "initial-state_part_in_r²SCAN_eV": -1.84, "final-state_part_in_r²SCAN_eV": -3.44}], "in_r²SCAN": {"bader_charge_without_and_with_the_hole_e": [0.45, 0.17], "species'_gain_of_bader_electrons_with_the_hole": 1.26, "moment_without_and_with_the_hole_muB": [-0.21, -0.04], "correction_for_the_hole's_images_already_included_eV": 0.0}}, {"line": "Cl 2p3/2", "atom": "Cl2", "which_is": "Cl, bonded to 3 Co of the surface", "atoms_like_it_with_itself": 4, "bond_lengths_ang": {"surface Co": [2.33, 2.34, 2.35]}, "height_over_the_clean_face's_outermost_heavy_atom_ang": 1.9, "binding_energy_eV": {"r²SCAN": 198.66, "RPBE": 198.68, "PBEsol": 198.7}, "shifts": [{"from": "free SnCl4's Cl bonded to Sn", "eV": {"r²SCAN": -2.6, "RPBE": -2.7, "PBEsol": -2.46}, "initial-state_part_in_r²SCAN_eV": 0.22, "final-state_part_in_r²SCAN_eV": -2.82}], "in_r²SCAN": {"bader_charge_without_and_with_the_hole_e": [-0.54, -0.04], "species'_gain_of_bader_electrons_with_the_hole": 0.61, "range_of_the_like_atoms'_initial-state_shifts_from_this_one_eV": [-0.06, 0.06], "correction_for_the_hole's_images_already_included_eV": -0.01}}, {"line": "Co 2p3/2", "atom": "Co3", "which_is": "surface Co bonded to 9 Co, and to Cl and Sn of the species", "atoms_like_it_with_itself": 1, "bond_lengths_ang": {"Co": "2.41 to 2.55", "species Cl": [2.4], "species Sn": [2.78]}, "height_over_the_clean_face's_outermost_heavy_atom_ang": 0.1, "doubt": "The atom has a moment, so its measured line is split by the hole's spin, and this is only about the mean of those parts.", "binding_energy_eV": {"r²SCAN": 778.27, "RPBE": 778.09, "PBEsol": 778.13}, "shifts": [{"from": "the substrate's own line", "eV": {"r²SCAN": -0.14, "RPBE": -0.21, "PBEsol": -0.22}, "initial-state_part_in_r²SCAN_eV": -0.15, "final-state_part_in_r²SCAN_eV": 0.01}], "in_r²SCAN": {"bader_charge_without_and_with_the_hole_e": [0.07, -0.03], "moment_without_and_with_the_hole_muB": [1.81, 0.45], "correction_for_the_hole's_images_already_included_eV": 0.0}}, {"line": "Co 2p3/2", "atom": "Co4", "which_is": "surface Co bonded to 9 Co, and to Cl of the species", "atoms_like_it_with_itself": 11, "bond_lengths_ang": {"Co": "2.39 to 2.49", "species Cl": [2.35]}, "height_over_the_clean_face's_outermost_heavy_atom_ang": 0.0, "doubt": "The atom has a moment, so its measured line is split by the hole's spin, and this is only about the mean of those parts.", "binding_energy_eV": {"r²SCAN": 778.28, "RPBE": 778.08, "PBEsol": 778.13}, "shifts": [{"from": "the substrate's own line", "eV": {"r²SCAN": -0.14, "RPBE": -0.21, "PBEsol": -0.22}, "initial-state_part_in_r²SCAN_eV": -0.13, "final-state_part_in_r²SCAN_eV": -0.01}], "in_r²SCAN": {"bader_charge_without_and_with_the_hole_e": [0.16, 0.03], "moment_without_and_with_the_hole_muB": [1.88, 0.54], "range_of_the_like_atoms'_initial-state_shifts_from_this_one_eV": [-0.03, 0.04], "correction_for_the_hole's_images_already_included_eV": 0.0}}, {"line": "Co 2p3/2", "atom": "Co5", "which_is": "surface Co bonded to 9 Co, and to Sn of the species", "atoms_like_it_with_itself": 2, "bond_lengths_ang": {"Co": "2.36 to 2.53", "species Sn": [2.58]}, "height_over_the_clean_face's_outermost_heavy_atom_ang": 0.0, "doubt": "The atom has a moment, so its measured line is split by the hole's spin, and this is only about the mean of those parts.", "binding_energy_eV": {"r²SCAN": 778.36, "RPBE": 778.17, "PBEsol": 778.2}, "shifts": [{"from": "the substrate's own line", "eV": {"r²SCAN": -0.06, "RPBE": -0.13, "PBEsol": -0.15}, "initial-state_part_in_r²SCAN_eV": -0.1, "final-state_part_in_r²SCAN_eV": 0.04}], "in_r²SCAN": {"bader_charge_without_and_with_the_hole_e": [-0.14, -0.22], "moment_without_and_with_the_hole_muB": [1.71, 0.41], "correction_for_the_hole's_images_already_included_eV": 0.0}}], "agreement_of_the_functionals": {"shifts_whose_sign_they_agree_on": 4, "shifts_whose_sign_they_disagree_on": 0, "other_shifts_within_0.1_eV_of_zero_in_one_or_more": 1, "their_mean_span": "0.18 eV, or 11% of the shifts' mean size"}, "clean_face's_top_atoms'_binding_energies_in_r²SCAN_eV": ["Co bonded to 9 Co, 0.0 Å deep: 778.28", "Co bonded to 12 Co, 1.9 Å deep: 778.47"], "structure": {"about": "In Å, with z along the outward normal. The atoms with lines are numbered, and the rest of the species and the slab's nearest atoms follow.", "cell_ang": [[9.853, 0.0, 0.0], [-4.927, 8.533, 0.0], [0.0, 0.0, 19.0]], "atoms": ["Sn1 0.00 0.00 0.00", "Cl2 8.22 -4.78 -0.30", "Co3 -1.65 0.88 -2.06", "Co4 0.77 -3.35 -2.15", "Co5 -0.49 -1.23 -2.22", "Cl 2.06 -2.80 -0.26", "Cl -3.03 1.70 -0.27", "Cl 5.67 -1.94 -0.28", "Co 3.25 -3.40 -2.16", "Co -2.91 3.05 -2.17", "Co 4.48 -1.19 -2.14", "Co 9.41 -5.50 -2.17", "Co 5.67 -3.35 -2.14", "Co -4.19 0.93 -2.14", "Co 8.21 -3.32 -2.14", "Co 6.90 -5.51 -2.10", "Co 6.95 -1.25 -2.13", "Co -1.71 -0.49 -4.11", "Co -0.46 -2.66 -4.12", "Co 0.78 -0.52 -4.10", "Co 2.00 -2.63 -4.07", "Co 0.78 -4.77 -4.09", "Co 1.99 -1.18 -2.05", "Co 0.81 0.94 -2.20", "Co -0.43 3.03 -2.23", "Co -0.48 1.61 -4.12", "Co -2.92 1.62 -4.07", "Co 6.94 -2.65 -4.08", "Co 8.16 -4.78 -4.09", "Co 3.22 0.89 -2.22", "Co -1.69 3.77 -4.12", "Co 5.70 -0.51 -4.09"]}, "run_times": ["the ground state of a slab in VASP, in PBEsol and then RPBE and then r²SCAN (69 atoms): 5,270 s on 16 vCPUs (AMD EPYC).", "a core hole of a slab in VASP, in PBEsol and then RPBE and then r²SCAN, 5 runs (69 atoms): 2,641 to 6,155 s each on 16 vCPUs (AMD EPYC, Intel Xeon)."]}